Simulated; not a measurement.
{"formula": "Tl2Mn2TiTe6", "space_group": "C2/m", "property": "band gap", "method": {"name": "HSE06, without phonons or spin–orbit coupling", "program": "dft", "known_error": "In our tests HSE06 left no gap in two magnets that are measured to have one of about 1 eV or more."}, "notes": ["The calculation keeps the crystal's symmetry, so it could miss a gap that needs orbitals or charges to order, or atoms to pair.", "The remaining notes are on the crystal's structure and ground state.", "r²SCAN+rVV10 can give a metal moments that are too large, or that the real one lacks, and can choose the wrong order."], "structure": {"cell": {"a": 6.995, "b": 12.016, "c": 8.19, "beta": 106.33}, "sites": [["Tl", "4g", 0, 0.1623, 0], ["Mn", "4h", 0, 0.3275, 0.5], ["Ti", "2c", 0, 0, 0.5], ["Te", "4i", 0.2713, 0, 0.3058], ["Te", "8j", 0.2344, 0.1632, 0.7017]], "relaxed_in": "r²SCAN+rVV10", "starting_structure": "a calculated one from the Alexandria database"}, "values": {"band_gap_eV": 0.0}, "ground_state": {"method": "r²SCAN+rVV10", "program": "dft", "energy_above_hull_meV_per_atom": 47, "band_gap_eV": 0.0, "band_gap_with_spin_orbit_eV": 0.0, "magnetic_order": "ferromagnetic"}, "notes_on_the_results": {"notes": ["Neither spin has a gap at the Fermi level in HSE06."]}, "run_times": {"this_property": ["HSE06 single point with band energies (11 atoms, 48 k-points, bands at 9 k-points, spin-polarised): 2.0 min on 16 vCPUs (Intel Xeon).", "HSE06 single point with band energies (11 atoms, 48 k-points, bands at 9 k-points, spin-polarised): 92 s on 32 vCPUs (Intel Xeon).", "PBEsol+U single point, 6 runs (11 atoms, 12 k-points, spin-polarised): 13 to 21 s each on 4 vCPUs (Intel Xeon), summing to 1.7 min.", "PBEsol+U search for the lowest filling of the orbitals (11 atoms, 12 k-points, spin-polarised, light settings): 2.5 min on 4 vCPUs (Intel Xeon).", "Together these used 98 vCPU-minutes."]}}